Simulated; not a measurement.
{"formula": "BeCr2O4", "space_group": "Pnma", "property": "infrared spectrum", "method": {"name": "r²SCAN+U (U = 1 eV on Cr), from the harmonic vibrations at Γ and the Born charges, with those charges from Berry phases, and with the electronic permittivity in HSE06", "program": "dft", "known_error": "In our tests of r²SCAN on 200 measured infrared and Raman lines of 41 crystals, half of the frequencies were within 1.6% and nine in ten within 7%, soft ones worst, but no intensity was compared with a measurement; none of those tests was on a magnet."}, "notes": ["In our tests HSE06's electronic permittivity was 5% below the measured one in MnO, and 7 to 25% below PBEsol+U's in four oxides.", "By symmetry, the optical modes are 11Ag + 7B1g + 11B2g + 7B3g, seen in Raman spectra alone; 13B1u + 9B2u + 13B3u, seen in infrared spectra alone; and 10Au, seen in neither.", "Only a few kinds of bond are examined in naming a mode's motion, so it may also stretch others.", "The magnetic order has less symmetry than the atoms, and the modes are averaged over its domains, so any splitting that it causes is left out.", "The lines are at their harmonic, transverse frequencies. Stability away from Γ wasn't calculated. Intensities are areas, averaged over directions and for a mole of the formula as it's written. A relative one has the largest as 100, and is null where symmetry forbids the line. Brackets give the direction of the field that is absorbed. Only the main shares of the kinetic energy are given.", "The remaining notes are on the crystal's structure and ground state.", "In our tests on oxides, the gap in r²SCAN with a U missed measured ones by 0.5 eV on average, and was about as often too wide as too narrow.", "r²SCAN+U can choose the wrong magnetic order, or give one to a crystal that really has none."], "caution": "Some of these results are doubtful; see the notes after them.", "values": {"infrared_active_lines": 35, "strongest_line_cm-1": 674, "its_intensity_km_per_mol": 821, "total_intensity_km_per_mol": 5387, "highest_polar_longitudinal_frequency_cm-1": 1013, "lines": [{"frequency_cm-1": 150, "symmetry": "Au", "relative_intensity": null, "raman_active": false, "kinetic_energy": "Cr 62%, O 34%"}, {"frequency_cm-1": 171, "symmetry": "B3u (∥ a)", "relative_intensity": 0, "raman_active": false, "kinetic_energy": "Cr 58%, O 36%"}, {"frequency_cm-1": 178, "symmetry": "B3g", "relative_intensity": null, "raman_active": true, "kinetic_energy": "Cr 72%, O 25%"}, {"frequency_cm-1": 191, "symmetry": "Ag", "relative_intensity": null, "raman_active": true, "kinetic_energy": "Cr 71%, O 27%"}, {"frequency_cm-1": 227, "symmetry": "B2u (∥ b)", "relative_intensity": 0, "raman_active": false, "kinetic_energy": "Cr 82%, O 17%"}, {"frequency_cm-1": 228, "symmetry": "Au", "relative_intensity": null, "raman_active": false, "kinetic_energy": "Cr 75%, O 24%"}, {"frequency_cm-1": 250, "symmetry": "B1u (∥ c)", "relative_intensity": 0, "raman_active": false, "kinetic_energy": "Cr 74%, O 25%"}, {"frequency_cm-1": 261, "symmetry": "Au", "relative_intensity": null, "raman_active": false, "kinetic_energy": "Cr 74%, O 22%"}, {"frequency_cm-1": 265, "symmetry": "B1u (∥ c)", "relative_intensity": 0, "raman_active": false, "kinetic_energy": "Cr 82%, O 17%"}, {"frequency_cm-1": 273, "symmetry": "Ag", "relative_intensity": null, "raman_active": true, "kinetic_energy": "Cr 65%, O 27%"}, {"frequency_cm-1": 282, "symmetry": "B2u (∥ b)", "relative_intensity": 0, "raman_active": false, "kinetic_energy": "Cr 88%"}, {"frequency_cm-1": 287, "symmetry": "B2g", "relative_intensity": null, "raman_active": true, "kinetic_energy": "Cr 81%, O 15%"}, {"frequency_cm-1": 291, "symmetry": "B1u (∥ c)", "relative_intensity": 2, "raman_active": false, "kinetic_energy": "Cr 87%"}, {"frequency_cm-1": 291, "symmetry": "B2u (∥ b)", "relative_intensity": 1, "raman_active": false, "kinetic_energy": "Cr 85%"}, {"frequency_cm-1": 294, "symmetry": "B2g", "relative_intensity": null, "raman_active": true, "kinetic_energy": "Cr 55%, O 39%"}, {"frequency_cm-1": 296, "symmetry": "B3u (∥ a)", "relative_intensity": 0, "raman_active": false, "kinetic_energy": "Cr 86%"}, {"frequency_cm-1": 306, "symmetry": "B1g", "relative_intensity": null, "raman_active": true, "kinetic_energy": "Cr 69%, O 20%"}, {"frequency_cm-1": 321, "symmetry": "Au", "relative_intensity": null, "raman_active": false, "kinetic_energy": "Cr 84%"}, {"frequency_cm-1": 334, "symmetry": "B3u (∥ a)", "relative_intensity": 1, "raman_active": false, "kinetic_energy": "Cr 79%, O 16%"}, {"frequency_cm-1": 355, "symmetry": "B1u (∥ c)", "relative_intensity": 0, "raman_active": false, "kinetic_energy": "Cr 57%, O 31%"}, {"frequency_cm-1": 369, "symmetry": "B1g", "relative_intensity": null, "raman_active": true, "kinetic_energy": "O 69%, Cr 25%"}, {"frequency_cm-1": 375, "symmetry": "Ag", "relative_intensity": null, "raman_active": true, "kinetic_energy": "O 63%, Cr 29%"}, {"frequency_cm-1": 389, "symmetry": "B2g", "relative_intensity": null, "raman_active": true, "kinetic_energy": "O 68%, Cr 22%"}, {"frequency_cm-1": 393, "symmetry": "B3u (∥ a)", "relative_intensity": 0, "raman_active": false, "kinetic_energy": "Cr 80%, O 17%"}, {"frequency_cm-1": 407, "symmetry": "B3g", "relative_intensity": null, "raman_active": true, "kinetic_energy": "O 78%, Be 17%"}, {"frequency_cm-1": 420, "symmetry": "B3g", "relative_intensity": null, "raman_active": true, "kinetic_energy": "O 77%, Cr 19%", "motion": "turns BeO₄ groups"}, {"frequency_cm-1": 433, "symmetry": "Au", "relative_intensity": null, "raman_active": false, "kinetic_energy": "O 55%, Cr 45%"}, {"frequency_cm-1": 434, "symmetry": "Ag", "relative_intensity": null, "raman_active": true, "kinetic_energy": "O 71%, Cr 19%", "motion": "shifts BeO₄ groups"}, {"frequency_cm-1": 437, "symmetry": "B2g", "relative_intensity": null, "raman_active": true, "kinetic_energy": "O 77%", "motion": "shifts BeO₄ groups"}, {"frequency_cm-1": 439, "symmetry": "B1g", "relative_intensity": null, "raman_active": true, "kinetic_energy": "O 99%", "motion": "turns BeO₄ groups"}, {"frequency_cm-1": 442, "symmetry": "B2u (∥ b)", "relative_intensity": 16, "raman_active": false, "kinetic_energy": "O 84%, Cr 16%", "motion": "turns BeO₄ groups"}, {"frequency_cm-1": 452, "symmetry": "B2u (∥ b)", "relative_intensity": 26, "raman_active": false, "kinetic_energy": "O 58%, Cr 28%"}, {"frequency_cm-1": 457, "symmetry": "B1u (∥ c)", "relative_intensity": 4, "raman_active": false, "kinetic_energy": "O 58%, Cr 37%"}, {"frequency_cm-1": 465, "symmetry": "B3u (∥ a)", "relative_intensity": 48, "raman_active": false, "kinetic_energy": "O 54%, Cr 41%"}, {"frequency_cm-1": 471, "symmetry": "Au", "relative_intensity": null, "raman_active": false, "kinetic_energy": "O 89%", "motion": "turns BeO₄ groups"}, {"frequency_cm-1": 473, "symmetry": "B1u (∥ c)", "relative_intensity": 19, "raman_active": false, "kinetic_energy": "O 84%", "motion": "stretches Cr–O"}, {"frequency_cm-1": 475, "symmetry": "Ag", "relative_intensity": null, "raman_active": true, "kinetic_energy": "O 94%", "motion": "stretches Cr–O"}, {"frequency_cm-1": 487, "symmetry": "B2g", "relative_intensity": null, "raman_active": true, "kinetic_energy": "O 97%", "motion": "stretches Cr–O"}, {"frequency_cm-1": 496, "symmetry": "B3u (∥ a)", "relative_intensity": 12, "raman_active": false, "kinetic_energy": "O 85%", "motion": "stretches Cr–O"}, {"frequency_cm-1": 500, "symmetry": "B3g", "relative_intensity": null, "raman_active": true, "kinetic_energy": "O 100%", "motion": "turns BeO₄ groups"}, {"frequency_cm-1": 502, "symmetry": "B1g", "relative_intensity": null, "raman_active": true, "kinetic_energy": "O 100%", "motion": "turns BeO₄ groups"}, {"frequency_cm-1": 506, "symmetry": "Au", "relative_intensity": null, "raman_active": false, "kinetic_energy": "O 67%, Cr 25%", "motion": "stretches Cr–O"}, {"frequency_cm-1": 507, "symmetry": "B2u (∥ b)", "relative_intensity": 28, "raman_active": false, "kinetic_energy": "O 82%", "motion": "turns BeO₄ groups"}, {"frequency_cm-1": 508, "symmetry": "B1u (∥ c)", "relative_intensity": 51, "raman_active": false, "kinetic_energy": "O 47%, Cr 34%, Be 18%", "motion": "stretches Cr–O"}, {"frequency_cm-1": 518, "symmetry": "B3u (∥ a)", "relative_intensity": 2, "raman_active": false, "kinetic_energy": "O 72%, Cr 24%", "motion": "stretches Cr–O"}, {"frequency_cm-1": 523, "symmetry": "Ag", "relative_intensity": null, "raman_active": true, "kinetic_energy": "O 78%", "motion": "stretches Cr–O"}, {"frequency_cm-1": 524, "symmetry": "B1g", "relative_intensity": null, "raman_active": true, "kinetic_energy": "O 84%, Be 16%", "motion": "stretches Cr–O"}, {"frequency_cm-1": 524, "symmetry": "B3g", "relative_intensity": null, "raman_active": true, "kinetic_energy": "O 96%", "motion": "stretches Cr–O"}, {"frequency_cm-1": 524, "symmetry": "B3u (∥ a)", "relative_intensity": 32, "raman_active": false, "kinetic_energy": "O 68%, Cr 27%", "motion": "stretches Cr–O"}, {"frequency_cm-1": 526, "symmetry": "B2u (∥ b)", "relative_intensity": 3, "raman_active": false, "kinetic_energy": "O 87%", "motion": "bends BeO₄ groups"}, {"frequency_cm-1": 526, "symmetry": "B1u (∥ c)", "relative_intensity": 6, "raman_active": false, "kinetic_energy": "O 74%", "motion": "stretches Cr–O"}, {"frequency_cm-1": 529, "symmetry": "Au", "relative_intensity": null, "raman_active": false, "kinetic_energy": "O 85%", "motion": "stretches Cr–O"}, {"frequency_cm-1": 534, "symmetry": "B2g", "relative_intensity": null, "raman_active": true, "kinetic_energy": "O 67%, Be 23%", "motion": "stretches Cr–O"}, {"frequency_cm-1": 558, "symmetry": "B2u (∥ b)", "relative_intensity": 39, "raman_active": false, "kinetic_energy": "O 80%, Cr 16%", "motion": "stretches Cr–O"}, {"frequency_cm-1": 558, "symmetry": "Au", "relative_intensity": null, "raman_active": false, "kinetic_energy": "O 78%", "motion": "bends BeO₄ groups"}, {"frequency_cm-1": 563, "symmetry": "B1u (∥ c)", "relative_intensity": 5, "raman_active": false, "kinetic_energy": "O 76%, Cr 17%", "motion": "bends BeO₄ groups"}, {"frequency_cm-1": 564, "symmetry": "Ag", "relative_intensity": null, "raman_active": true, "kinetic_energy": "O 94%", "motion": "bends BeO₄ groups"}, {"frequency_cm-1": 596, "symmetry": "B3u (∥ a)", "relative_intensity": 40, "raman_active": false, "kinetic_energy": "O 54%, Be 41%"}, {"frequency_cm-1": 616, "symmetry": "B2g", "relative_intensity": null, "raman_active": true, "kinetic_energy": "O 90%", "motion": "stretches Cr–O"}, {"frequency_cm-1": 623, "symmetry": "B3g", "relative_intensity": null, "raman_active": true, "kinetic_energy": "O 97%", "motion": "bends BeO₄ groups"}, {"frequency_cm-1": 626, "symmetry": "B1g", "relative_intensity": null, "raman_active": true, "kinetic_energy": "O 97%", "motion": "bends BeO₄ groups"}, {"frequency_cm-1": 644, "symmetry": "Ag", "relative_intensity": null, "raman_active": true, "kinetic_energy": "O 76%, Be 24%", "motion": "stretches Be–O"}, {"frequency_cm-1": 646, "symmetry": "B1u (∥ c)", "relative_intensity": 35, "raman_active": false, "kinetic_energy": "O 84%", "motion": "bends BeO₄ groups"}, {"frequency_cm-1": 660, "symmetry": "B3u (∥ a)", "relative_intensity": 2, "raman_active": false, "kinetic_energy": "O 85%", "motion": "bends BeO₄ groups"}, {"frequency_cm-1": 661, "symmetry": "B2g", "relative_intensity": null, "raman_active": true, "kinetic_energy": "O 80%, Be 20%", "motion": "stretches Be–O"}, {"frequency_cm-1": 673, "symmetry": "Ag", "relative_intensity": null, "raman_active": true, "kinetic_energy": "O 52%, Be 48%", "motion": "stretches Be–O antisymmetrically"}, {"frequency_cm-1": 674, "symmetry": "B2u (∥ b)", "relative_intensity": 100, "raman_active": false, "kinetic_energy": "Be 66%, O 31%", "motion": "stretches Be–O antisymmetrically"}, {"frequency_cm-1": 675, "symmetry": "B1u (∥ c)", "relative_intensity": 13, "raman_active": false, "kinetic_energy": "O 82%", "motion": "stretches Be–O"}, {"frequency_cm-1": 694, "symmetry": "B3u (∥ a)", "relative_intensity": 7, "raman_active": false, "kinetic_energy": "O 83%", "motion": "stretches Be–O symmetrically"}, {"frequency_cm-1": 697, "symmetry": "B2g", "relative_intensity": null, "raman_active": true, "kinetic_energy": "O 55%, Be 42%"}, {"frequency_cm-1": 698, "symmetry": "B3g", "relative_intensity": null, "raman_active": true, "kinetic_energy": "Be 71%, O 28%", "motion": "stretches Be–O antisymmetrically"}, {"frequency_cm-1": 702, "symmetry": "Au", "relative_intensity": null, "raman_active": false, "kinetic_energy": "Be 58%, O 36%", "motion": "stretches Be–O antisymmetrically"}, {"frequency_cm-1": 706, "symmetry": "Ag", "relative_intensity": null, "raman_active": true, "kinetic_energy": "O 92%", "motion": "bends BeO₄ groups"}, {"frequency_cm-1": 709, "symmetry": "B3u (∥ a)", "relative_intensity": 64, "raman_active": false, "kinetic_energy": "O 63%, Be 28%", "motion": "stretches Cr–O"}, {"frequency_cm-1": 725, "symmetry": "B1g", "relative_intensity": null, "raman_active": true, "kinetic_energy": "Be 65%, O 31%", "motion": "stretches Be–O antisymmetrically"}, {"frequency_cm-1": 745, "symmetry": "B2g", "relative_intensity": null, "raman_active": true, "kinetic_energy": "O 86%", "motion": "bends BeO₄ groups"}, {"frequency_cm-1": 807, "symmetry": "B1u (∥ c)", "relative_intensity": 0, "raman_active": false, "kinetic_energy": "O 51%, Be 38%", "motion": "stretches Cr–O"}, {"frequency_cm-1": 899, "symmetry": "B3u (∥ a)", "relative_intensity": 0, "raman_active": false, "kinetic_energy": "Be 77%, O 22%", "motion": "stretches Be–O antisymmetrically"}, {"frequency_cm-1": 901, "symmetry": "B1u (∥ c)", "relative_intensity": 99, "raman_active": false, "kinetic_energy": "Be 75%, O 25%", "motion": "stretches Be–O antisymmetrically"}, {"frequency_cm-1": 906, "symmetry": "Ag", "relative_intensity": null, "raman_active": true, "kinetic_energy": "Be 73%, O 27%", "motion": "stretches Be–O antisymmetrically"}, {"frequency_cm-1": 911, "symmetry": "B2g", "relative_intensity": null, "raman_active": true, "kinetic_energy": "Be 73%, O 27%", "motion": "stretches Be–O antisymmetrically"}]}, "structure": {"cell": {"a": 9.821, "b": 5.668, "c": 4.559}, "sites": [["Be", "4c", 0.0927, 0.25, 0.4303], ["Cr", "4a", 0, 0, 0], ["Cr", "4c", 0.2689, 0.25, 0.9968], ["O", "4c", 0.0928, 0.25, 0.7751], ["O", "4c", 0.4392, 0.25, 0.2278], ["O", "8d", 0.1631, 0.0231, 0.2593]], "relaxed_in": "r²SCAN+U (U = 1 eV on Cr)", "starting_structure": "a calculated one from the Materials Project"}, "ground_state": {"method": "r²SCAN+U", "program": "dft", "energy_above_hull_meV_per_atom": 0, "magnetic_order": "antiferromagnetic"}, "notes_on_the_results": {"notes": ["The second strongest line, at 901 cm⁻¹, is 99% as strong as the strongest, so a small error could make them change places.", "The Born charges, as means over directions and each element's atoms, are 1.85 for Be, 3.11 for Cr and −2.02 for O. A line's dipole needn't follow from the mean Born charges, since their principal values run from 1.58 to 2.31 for Be, from 2.38 to 3.76 for Cr and from −2.72 to −1.42 for O."]}, "run_times": {"this_property": ["r²SCAN+U finite-difference Γ-point phonons with their ground state (28 atoms, 40 k-points, spin-polarised): 14 min on 16 vCPUs (AMD EPYC).", "r²SCAN+U single point with Berry-phase polarisation, 43 runs (28 atoms, 60 k-points, spin-polarised): 13 to 33 s each on 16 vCPUs, summing to 16 min.", "HSE06 single point (28 atoms, 12 k-points, spin-polarised): 40 s on 16 vCPUs (AMD EPYC).", "HSE06 DFPT permittivity and Born charges with their ground state (28 atoms, 12 k-points, further k-points of its own for the field's response, spin-polarised): 7.4 min on 16 vCPUs (AMD EPYC).", "Together these used 10 vCPU-hours."]}}